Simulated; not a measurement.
{"formula": "Mo3Cr2MnB4", "space_group": "Amm2", "property": "surface energy and work function", "of": {"face": "(0 1 0)", "termination": "half a plane of Cr, with Mo at 0.58 Å beneath it as cut"}, "method": {"name": "r²SCAN on a slab", "program": "dft", "known_error": "In our r²SCAN tests on four faces of Fe and Ni, work functions were 0.25 to 1.0 eV too low, and Fe's mean surface energy matched measurement; other magnets' are untested."}, "notes": ["The slab was started in the crystal's magnetic order, and no other was tried at the face.", "The surface stress is rough: in our test on one face of a metal, it went from 0.8 to 1.9 N/m with the mesh and the thickness.", "The moments are sizes, for each element's outermost atoms, however deep those lie. Each is within a sphere whose radius is about 0.4 of its atom's shortest bond, so a change in that bond at the face changes the value by that alone.", "The cut leaves half of one plane on each side, and a face that ends in a whole plane can have very different values.", "The cut breaks 31.9 Mo–Cr (2.62 to 2.64 Å), 16.0 Cr–B (2.33 to 2.36 Å), 16.0 Mo–B (2.31 Å), 8.0 Mo–Mn (3.00 Å) and 8.0 Mo–Mo (2.99 Å) bonds per nm², for the two new faces together.", "The slab is bare and stoichiometric. A learned potential (PET-OMat) chose its cut and starting positions, from which r²SCAN relaxed it. A reconstruction may have been missed, and no other thickness was tried.", "The remaining notes are on the crystal's structure and ground state.", "r²SCAN puts the magnetic metals Cr, Fe and Co too low in energy beside many of their compounds, so one that has been made can seem unstable, most of all where that element is among its competing phases.", "r²SCAN can give a metal moments that are too large, or that the real one lacks, and can choose the wrong order."], "values": {"surface_energy_J_per_m2": 3.56, "work_function_eV": 4.25, "tensile_surface_stress_averaged_over_directions_N_per_m": 2.9, "outer_atoms_move_out_from_slab_middle_A": {"Cr": 0.06}, "moment_within_spheres_of_topmost_atoms_μB": {"Cr": 3.01, "Mn": 2.6}, "their_moment_within_spheres_in_the_crystal_μB": {"Cr": 0.32, "Mn": 2.79}}, "structure": {"cell": {"a": 3.097, "b": 8.17, "c": 8.089}, "sites": [["Mo", "2a", 0, 0, 0], ["Mo", "4d", 0, 0.1778, 0.3254], ["Cr", "4e", 0.5, 0.2487, 0.5749], ["Mn", "2a", 0, 0, 0.6487], ["B", "2b", 0.5, 0, 0.2115], ["B", "2b", 0.5, 0, 0.4461], ["B", "4e", 0.5, 0.1124, 0.8188]], "relaxed_in": "r²SCAN", "starting_structure": "a calculated one, made by putting other elements into a structure from the Materials Project or the Crystallography Open Database and relaxing it with the learned potential PET-OMat", "slab": {"atoms": 40, "thickness_A": 16.3, "surface_cell": {"a": 3.1, "b": 8.09, "gamma": 90.0}}}, "ground_state": {"method": "r²SCAN", "program": "dft", "energy_above_hull_meV_per_atom": 59, "magnetic_order": "antiferromagnetic"}, "notes_on_the_results": {"notes": ["Another cut of this face gives 3.37 J/m², as the mean of its two sides.", "Another cut of this face gives 3.31 J/m², as the mean of its two sides."]}, "run_times": {"this_property": ["The learned potential PET-OMat, first guess at the structure, which DFT may not use (20 atoms): 8 s on 4 vCPUs (AMD EPYC).", "The learned potential PET-OMat, screening and relaxations of candidate slabs, 4 runs: from 49 s (at most 96 atoms, 1 face) to 2.9 min (at most 96 atoms, 8 faces) on 16 vCPUs (AMD EPYC), summing to 8.2 min.", "r²SCAN relaxation in a fixed cell, 7 runs (spin-polarised, cell with vacuum): from 3.2 min (40 atoms, 48 k-points, 5 steps) to 19 min (80 atoms, 30 k-points, 6 steps) on 16 vCPUs, summing to 68 min.", "r²SCAN single point, 2 runs (120 atoms, 35 k-points, spin-polarised, cell with vacuum): 9.8 to 16 min each on 32 vCPUs (Intel Xeon).", "r²SCAN single point, 9 runs (spin-polarised): from 32 s (20 atoms, 1,008 k-points) to 7.2 min (40 atoms, 126 k-points, cell with vacuum) on 16 vCPUs, summing to 33 min.", "Together these used 43 vCPU-hours.", "These runs were for 7 cuts of its faces together."]}}